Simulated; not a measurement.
{"formula": "BaCu2Se2", "space_group": "I4/mmm", "property": "quasiparticle band gap", "method": {"name": "G₀W₀ from r²SCAN with the DFT code's correction for the incomplete basis, without phonons or spin–orbit coupling, but for the values that name the coupling", "program": "The DFT code, with the basis correction from", "known_error": "In our tests on 40 compounds of Cu, G₀W₀ from r²SCAN with the basis correction and the self-energy's diagonal alone missed 26 measured band gaps by 0.3 eV on average (by 14% in the median) and by 0.8 at worst, and was too wide in 6 and too narrow in 20. It lay from 0.19 eV below to 0.78 eV above the 14 measured optical gaps, which excitons can lower, and differed from them by 7% in the median. Spin–orbit coupling was included in those tests."}, "notes": ["For the gap with spin–orbit coupling, each band edge is moved as the coupling moves it in r²SCAN.", "Coordinates of k are in the reciprocal axes of the conventional cell.", "The remaining notes are on the crystal's structure and ground state.", "A real form can lie above another if it is made at high pressure or temperature. DFT can also misrank two forms, as r²SCAN puts rutile above anatase, and hcp Co above bcc."], "caution": "Some of these results are doubtful; see the notes after them.", "values": {"band_gap_eV": 1.4, "gap_type": "direct, or nearly so", "valence_top_at": "Γ", "conduction_bottom_at": "Γ", "least_direct_gap_eV": 1.4, "numerical_error_eV": 0.25, "quasiparticle_weight_at_valence_top": 0.73, "quasiparticle_weight_at_conduction_bottom": 0.78, "gap_between_the_same_states_in_r²SCAN_eV": 0.69, "gap_between_the_same_states_with_bare_exchange_eV": 8.2, "band_gap_with_spin_orbit_eV": 1.34, "least_direct_gap_with_spin_orbit_eV": 1.34}, "measured": ["Measured on Ba(CuSe)2 (Pnma): band gap 1.63 eV (diffuse reflectance).", "Measured on Ba(CuSe)2 (Pnma): band gap 1.8 eV (powder, 295 K, diffuse reflectance).", "Measured on BaCu2Se2 (Pnma): optical gap 1.8 eV (roughly, at room temperature, by optical transmission and diffuse reflectance, on a polycrystal)."], "structure": {"cell": {"a": 4.038, "c": 13.185}, "sites": [["Ba", "2a", 0, 0, 0], ["Cu", "4d", 0, 0.5, 0.25], ["Se", "4e", 0, 0, 0.3621]], "relaxed_in": "r²SCAN", "starting_structure": "a measured one from the Crystallography Open Database"}, "ground_state": {"method": "r²SCAN", "program": "dft", "energy_above_hull_meV_per_atom": 28, "band_gap_eV": 0.69, "magnetic_order": "none"}, "notes_on_the_results": {"notes": ["Other k-points, in another valley or along a flat band, lie so near an edge in energy that whether the gap is direct is too close to tell. Taken at face value, the conduction band is 0.05 eV higher at a point near k = (0, 0, 0.6) than at Γ.", "On 144 k-points, with the screening and the empty bands cut off at 100 eV, G₀W₀'s gap is an unconverged 0.86 eV between the final edge states. Extrapolating the mesh, from 72 and 144 points, changes that by +0.03 eV. The DFT code's own correction for the incomplete basis, taken from two further runs on that finer mesh, one without it and one with it and with the program's own choice of bands and screening cutoff, changes it by +0.51 eV. The numerical error is about ±0.25 eV, mostly from the basis. The basis's share of that error isn't measured for this crystal, but is taken as 40% of the correction, and at least 0.25 eV.", "The compact d levels of Cu converge very slowly with the basis in GW, so where they form a band edge, the gap rests on the DFT code's correction for that basis, and may be off by a few tenths of an eV.", "As is usual, this G₀W₀ takes only the self-energy's diagonal, and linearises the quasiparticle equation. The weights Z are from the runs without the basis correction.", "The DFT code gives the quasiparticle levels and their correction for the basis, and our own scripts extrapolate them in k-points and interpolate them onto a denser mesh of k-points.", "The remaining notes are on the crystal's structure and ground state.", "Another structure of this formula, a measured one (COD 1521194) in space group Pnma, lies 27 meV per atom below the crystal."]}, "run_times": {"this_property": ["G₀W₀@r²SCAN quasiparticle energies with their ground state (5 atoms, 72 k-points, 284 bands, 100 eV screening cutoff): 23 s on 4 vCPUs (AMD EPYC).", "G₀W₀@r²SCAN quasiparticle energies with their ground state (5 atoms, 144 k-points, 284 bands, 100 eV screening cutoff): 14 s on 16 vCPUs (AMD EPYC).", "r²SCAN single point with band energies (5 atoms, 243 k-points, bands at 21 k-points): 6 s on 4 vCPUs (AMD EPYC).", "G₀W₀@r²SCAN quasiparticle energies without the basis correction, with their ground state (5 atoms, 144 k-points, 284 bands, 100 eV screening cutoff): 71 s on 4 vCPUs (Intel Xeon).", "G₀W₀@r²SCAN quasiparticle energies with the basis correction, with their ground state (5 atoms, 144 k-points, 197 bands, 100 eV screening cutoff): 54 s on 4 vCPUs (Intel Xeon).", "r²SCAN+SOC single point with band energies (5 atoms, 147 k-points, with a search for the band edges over many further k-points): 10 s on 16 vCPUs (AMD EPYC).", "Together these used 17 vCPU-minutes."]}}